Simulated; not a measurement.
{"formula": "BaLa3", "space_group": "P4/mmm", "property": "orbital make-up of the electronic states", "method": {"name": "r²SCAN, with Löwdin's projections of the states", "program": "our DFT code", "known_error": "In our tests on 61 crystals, our DFT code and VASP agreed within 0.05 eV on a centre and 1 point on a share nine times in ten, but another choice of orbitals often changes a share by 10 to 60% of itself, and typically moves a centre by 0.1 eV, or by 0.3 for an early metal's d and 0.7 for a metal's p."}, "notes": ["Our DFT code projects the states on free atoms' orbitals, made orthogonal by Löwdin's method, and our own script averages over energy, so counts and shares are approximate.", "A shell's centre is the mean energy of the middle 80% of its filled states, over all its element's atoms, and its marks are the means around their 10% and 90% points. Its count includes its share of the bonds, so a formally empty shell has one too.", "Energies are from the Fermi level, and states are counted down to −12 eV, or −17 for Ba 5p and La 5d. A shell may have gaps between its marks, so its centre is a mean and needn't be a level. Weight in a distant band can pull a mark far out, and the centre too.", "Densities of states are of both spins, and are converged to about 5%, except beside narrow peaks and in dips. Those at the Fermi level are averaged over about 0.1 eV, so beside a steep edge they take in its tail.", "The rest of the states lies in shells that aren't named, such as most elements' outer s, or in no orbital, as between the atoms. Most metals' empty p shells aren't projected on, so their neighbours' counts and shares take in part of that weight.", "The empty d shell of Ba is projected on for the shares, and not for the counts.", "The d shells of Ba and La are wide enough to take in part of the neighbours' states, so their weight in the filled states and at the Fermi level can be too high.", "The f shell of La is empty in the free atom, so its count is mixed in from other states, and its weight in the filled states and at the Fermi level depends much on the projection.", "These states are calculated without spin–orbit coupling, which would split Ba 5p."], "caution": "The crystal's structure or ground state is in some doubt; see the notes after the results.", "structure": {"cell": {"a": 3.831, "c": 11.947}, "sites": [["Ba", "1a", 0, 0, 0], ["La", "1b", 0, 0, 0.5], ["La", "2h", 0.5, 0.5, 0.2887]], "relaxed_in": "r²SCAN", "starting_structure": "a calculated one from the Alexandria database"}, "values": {"filled_shells": {"Ba 5p": {"electrons_per_atom": 6.0, "centre_eV": -14.45, "lower_mark_eV": -14.9, "upper_mark_eV": -14.1}, "La 5d": {"electrons_per_atom": 2.3, "centre_eV": -0.94, "lower_mark_eV": -1.6, "upper_mark_eV": -0.3}, "La 4f": {"electrons_per_atom": 0.1, "centre_eV": -0.69, "lower_mark_eV": -1.4, "upper_mark_eV": -0.1}}, "states_at_the_fermi_level_per_eV_per_atom": 1.03, "mean_states_per_eV_per_atom_in_ranges_from_the_fermi_level": {"−1.5 to 0 eV": 1.47, "−0.3 to 0 eV": 0.97, "0 to 0.3 eV": 1.26, "0 to 1.5 eV": 2.13}, "shares_at_the_fermi_level_percent": {"La 5d": 64, "Ba 5d": 21, "La 4f": 6, "the rest": 8}, "states_at_the_fermi_level_per_eV_per_atom_of_its_element": {"Ba 5d": 0.88, "La 5d": 0.88, "La 4f": 0.082}}, "ground_state": {"method": "r²SCAN", "program": "our DFT code", "energy_above_hull_meV_per_atom": 64, "magnetic_order": "antiferromagnetic"}, "notes_on_the_results": {"notes": ["Within 1.5 eV of the Fermi level the density of states, per eV and atom and averaged over about 0.1 eV, is highest (3.77) at the upper end of that range. Within 1.5 eV of the Fermi level it is lowest (0.90) at −0.30 eV.", "The remaining notes are on the crystal's structure and ground state.", "DFT often gives a metal weak moments that the real one lacks, so this one's may not be real."]}, "run_times": {"this_property": ["Our DFT code, r²SCAN single point with density of states, 2 runs (4 atoms, 243 k-points, 1,734-point k-mesh for the density of states, spin-polarised): 36 to 38 s each on 16 vCPUs (Intel Xeon).", "Of these, the runs added for the analysis of the shells (methods run: r²SCAN) used 10 vCPU-minutes.", "Of these, the runs added for the analysis of the Fermi level (methods run: r²SCAN) used 9.6 vCPU-minutes.", "A calculation may also rest on runs that weren't added for it."]}}